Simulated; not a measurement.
{"formula": "Zr3Ti2TaN6", "space_group": "C2/m", "property": "optical response and colour of a metal", "method": {"name": "r²SCAN", "program": "dft", "known_error": "In our tests on 21 metals, its reflectance near 633 nm missed the measured one by 4 percentage points in the median, but by 19 to 28 in copper, TiN and AuAl₂, and in an earlier test by 38 in VN."}, "notes": ["The spectrum is that of independent particles, without local fields or spin–orbit coupling. The free electrons' damping isn't calculated, but taken as 0.1 eV. The transitions between bands are smeared by 0.1 eV, and their lifetimes, which would smooth peaks and dips, are left out.", "A reflectance is a flat surface's at normal incidence, and the colour is that of its mirror reflection in daylight. They and ε are means over polarisations. The film is free-standing and has that mean ε, and the sunlight is AM1.5G. The sphere is far smaller than the wavelength, and a value for a range is a mean over photon energy.", "The lowest plasmon is taken as the first energy at which ε₁ rises through zero with an ε₂ under 2, or under 5 if that zero is sharp. The strongest peak of energy loss can lie far higher."], "values": {"unscreened_plasma_energy_of_free_electrons_eV": 7.61, "least_unscreened_plasma_energy_over_polarisations_eV": 7.45, "polarisation_of_plasmon_and_onset": "none, as they are those of the mean ε", "lowest_plasmon_eV": 3.34, "interband_onset_eV": null, "width_of_clear_window_above_plasmon_eV": 0.0, "reflectance_percent": {"450 nm": 68, "550 nm": 84, "633 nm": 88, "650 nm": 88}, "permittivity_at_633_nm": {"ε1": -15, "ε2": 4.1}, "interband_ε2": {"0.5 eV": 70, "0.75 eV": 23, "1 eV": 10, "1.25 eV": 6.2, "1.5 eV": 4.6, "2 eV": 3.2, "3 eV": 1.8, "5 eV": 4.4}, "plasmonic_quality_−ε1/ε2_at_633_nm": 3.7, "colour_CIELAB": {"L*": 93, "a*": -2, "b*": 12, "C*": 13}, "sunlight_absorbed_by_an_opaque_piece_percent": 16, "daylight_through_a_10_nm_film_percent": 55, "width_of_hyperbolic_range_eV": 0.0, "absorption_of_a_small_sphere_in_water_um2_per_um3": {"400 to 700 nm": 54, "700 to 1350 nm": 1.2}, "mean_interband_ε2_from_800_to_2500_nm": 18}, "structure": {"cell": {"a": 5.441, "b": 9.419, "c": 5.436, "beta": 109.48}, "sites": [["Zr", "2a", 0, 0, 0], ["Zr", "4g", 0, 0.3318, 0], ["Ti", "4h", 0, 0.1661, 0.5], ["Ta", "2d", 0, 0.5, 0.5], ["N", "4i", 0.2424, 0, 0.7343], ["N", "8j", 0.2455, 0.3321, 0.7326]], "relaxed_in": "r²SCAN", "starting_structure": "a calculated one from the Alexandria database"}, "ground_state": {"method": "r²SCAN", "program": "dft", "energy_above_hull_meV_per_atom": 82, "magnetic_order": "none"}, "notes_on_the_results": {"notes": ["The free electrons' plasma energy is 7.61 eV (7.9 at 32° from c, 7.5 along b and 7.5 at 13° from a). With the transitions between bands, the lowest plasmon lies at 3.34 eV, where the mean ε₁ rises through zero and ε₂, with the free electrons' part, is 2.0.", "The mean ε₂ of the transitions between bands is already over 1 at 0.3 eV, the lowest energy that is looked at, so no onset is given. It is over 1 at the plasmon, so no clear window, in which it would stay under 1, opens there.", "At 633 nm, depending on the polarisation, the reflectance runs from 87 to 90%, a contrast of 3 points.", "Between 0.5 and 5 eV, a small sphere of it in water absorbs with its most prominent peak at 2.85 eV, where its cross-section for each volume is 144 μm² per μm³ and ε is −3.5 + 1.7i for the polarisation that absorbs most. The sphere's plasmon needs ε₁ near −3.5 and a small ε₂."]}, "run_times": {"this_property": ["r²SCAN single point with independent-particle optics (12 atoms, 8×8×8 k-mesh, 128 bands, k·p interpolation between the k-points): 47 s on 16 vCPUs (AMD EPYC)."]}}